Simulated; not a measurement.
{"formula": "CmAuAl4Ge2", "space_group": "R-3m", "property": "Mössbauer parameters", "of": {"nucleus": "197Au"}, "method": {"name": "r²SCAN", "program": "dft", "known_error": "Those of linear gold(I) were 11 to 38% too small, and those of square-planar gold(III) up to 1.9 mm/s off, most of all where the measured one is near zero. These runs use the DFT code's usual PAW data, as the ground state did."}, "notes": ["The hyperfine field rests on the calculated magnetic order, leaves out its orbital and dipolar parts, which can be as large, and isn't given as a value. It has hardly been tested at this nucleus, and may be several times off.", "Spin–orbit coupling is left out, which can move the gradients at and beside Cm and Au. In our tests it moved some heavy elements' by next to nothing, and Bi's in Bi₂Se₃ by over half.", "The gradients are those of the magnetic state, whose order, uneven filling of the orbitals or slight distortion can give a site a gradient or an asymmetry that the structure's symmetry forbids.", "The line was fitted to shifts from −1.47 to +2.45 mm/s, so one outside that range may be further off.", "The remaining notes are on the crystal's structure and ground state.", "Nearly all the compounds of Cm from which the hull is built are copies of like elements' compounds, so a missing competing phase is likelier than usual.", "r²SCAN can choose the wrong magnetic order in a metal."], "caution": "The crystal's structure or ground state is in some doubt; see the notes after the results.", "structure": {"cell": {"a": 4.22, "c": 31.225}, "sites": [["Cm", "3a", 0, 0, 0], ["Au", "3b", 0, 0, 0.5], ["Al", "6c", 0, 0, 0.1921], ["Al", "6c", 0, 0, 0.4175], ["Ge", "6c", 0, 0, 0.2766]], "relaxed_in": "r²SCAN", "starting_structure": "a calculated one, made by putting other elements into a structure from the Materials Project or the Crystallography Open Database, with its cell estimated from like compounds, by learned potentials and a fit to DFT's volumes"}, "values": {"sites": {"Au": {"isomer_shift_mm_per_s": null, "quadrupole_splitting_mm_per_s": 0.7, "Vzz_1e21_V_per_m2": 6.59, "asymmetry": 0, "Vzz_axis": "along c (towards a neighbouring Al)", "contact_hyperfine_field_T": null}}}, "ground_state": {"method": "r²SCAN", "program": "dft", "energy_above_hull_meV_per_atom": 0, "magnetic_order": "ferromagnetic", "kind_of_order_is_decided_in_this_method": false}, "notes_on_the_results": {"notes": ["The parameters are for atoms at rest. Velocities are for the γ ray of 77.3 keV. The splitting has the sign of eQVzz, for the ground level's tabulated quadrupole moment Q of +547 mb (Stone, IAEA, INDC(NDS)-0833, 2021).", "At Au the isomer shift comes out as +5.58 mm/s.", "At Au, a coarser mesh of k-points changes the quadrupole splitting by 0.04 mm/s.", "At Au the calculation gives a contact hyperfine field of +0.9 T, counted as positive along the crystal's net spin moment.", "By Löwdin's projections in the DFT code, Au's d orbitals hold 9.46 electrons, and dxy + dx²−y² − (dxz + dyz)/2 − dz² is +0.02, with z along the axis of Vzz. These counts move charge from anions to cations, so they compare only between sites with like neighbours, and to about 0.03 electron. A positive imbalance makes Vzz more positive, but uneven p orbitals, which aren't counted, often outweigh it.", "The isomer shift is against a source in Pt, from the density at the nucleus by a straight line that is fitted to the measured shifts of 12 sites. It misses those by nearly a fifth of their range, so the shift isn't given as a value.", "The remaining notes are on the crystal's structure and ground state.", "The magnetic order is undecided, since the lowest states are too close to rank with confidence."]}, "run_times": {"this_property": ["r²SCAN single point with electric field gradients (8 atoms, 2,646 k-points, spin-polarised): 60 s on 16 vCPUs (Intel Xeon).", "r²SCAN single point with electric field gradients on a coarser k-mesh as a check (8 atoms, 1,250 k-points, spin-polarised): 2.8 min on 4 vCPUs (Intel Xeon).", "r²SCAN single point (8 atoms, 722 k-points, spin-polarised): 14 s on 16 vCPUs (AMD EPYC).", "Together these used 31 vCPU-minutes."]}}